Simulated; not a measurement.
{"formula": "SrAg2TeO6", "space_group": "P2_1/c", "property": "band gap", "method": {"name": "HSE06, without phonons or spin–orbit coupling, but for the values that name the coupling", "program": "dft", "known_error": "We have no test on such magnets, and in our tests on 44 magnetic insulators of 3d metals HSE06 missed the measured gap by 0.7 eV on average."}, "notes": ["Whether the gap is direct is judged in the zone of the magnetic cell, which is twice as large as the crystal's primitive cell and folds its bands.", "That is with the moments along c, and is only an estimate, since a magnet's band edges may be other states in the two methods.", "The remaining notes are on the crystal's structure and ground state.", "r²SCAN can choose the wrong magnetic order, or give one to a crystal that really has none."], "values": {"band_gap_eV": 1.67, "gap_type": "indirect", "least_direct_gap_eV": 1.74, "band_gap_with_spin_orbit_eV": 1.66, "sizes_of_the_largest_moments_within_atomic_spheres_μB": {"Ag": 0.43, "O": 0.16}}, "structure": {"cell": {"a": 5.429, "b": 6.001, "c": 9.738, "beta": 120.94}, "sites": [["Ag", "4e", 0.225, 0.0715, 0.7134], ["Sr", "2a", 0, 0, 0], ["Te", "2d", 0.5, 0, 0.5], ["O", "4e", 0.1512, 0.1036, 0.2977], ["O", "4e", 0.2702, 0.6681, 0.0561], ["O", "4e", 0.452, 0.2488, 0.6091]], "relaxed_in": "r²SCAN", "starting_structure": "a calculated one from the Alexandria database"}, "ground_state": {"method": "r²SCAN", "program": "dft", "energy_above_hull_meV_per_atom": 76, "band_gap_eV": 0.44, "band_gap_with_spin_orbit_eV": 0.43, "magnetic_order": "antiferromagnetic"}, "notes_on_the_results": {"notes": ["The gap with spin–orbit coupling is HSE06's, less the 0.01 eV that the coupling takes from the gap in r²SCAN on this structure."]}, "run_times": {"this_property": ["HSE06 single point with band energies (40 atoms, 18 k-points, bands at 12 k-points, spin-polarised): 68 s on 32 vCPUs (AMD EPYC)."]}}